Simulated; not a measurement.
{"formula": "Zr4PdCu3", "space_group": "Cm", "property": "plasma frequency and Fermi velocity", "method": {"name": "r²SCAN", "program": "The DFT code and BoltzTraP2 26.3.1", "known_error": "In our tests on 28 metals, its plasma frequencies missed the measured ones by 13% in the median and were mostly too high, most of all in the magnets Fe and FeSn, at 1.7 and 2.6 times the measured."}, "notes": ["BoltzTraP2 interpolated the bands from 1174 irreducible k-points. The sums over the Fermi surface are at 300 K, without spin–orbit coupling. The plasma frequency is Drude's, unscreened. All electrons are taken to have one mean free path λ, which isn't calculated. Correlations that make electrons heavier are left out."], "values": {"plasma_frequency_eV": 2.1, "rms_fermi_velocity_1e5_m_per_s": 2.13, "resistivity_times_mean_free_path_1e-16_ohm_m2": 25.2, "lowest_plasma_frequency_eV": 1.83, "highest_plasma_frequency_eV": 2.22, "resistivity_times_mean_free_path_along_best_axis_1e-16_ohm_m2": 21.0, "resistivity_times_mean_free_path_along_worst_axis_1e-16_ohm_m2": 34.0}, "structure": {"cell": {"a": 6.672, "b": 8.359, "c": 5.249, "beta": 103.34}, "sites": [["Zr", "2a", 0, 0, 0], ["Zr", "2a", 0.4921, 0, 0.0262], ["Zr", "4b", 0.1263, 0.2807, 0.6046], ["Pd", "2a", 0.8846, 0, 0.4584], ["Cu", "2a", 0.3041, 0, 0.47], ["Cu", "4b", 0.2805, 0.2459, 0.1558]], "relaxed_in": "r²SCAN", "starting_structure": "a calculated one, made by putting other elements into a structure from the Materials Project or the Crystallography Open Database and relaxing it with the learned potential PET-OMat"}, "ground_state": {"method": "r²SCAN", "program": "dft", "energy_above_hull_meV_per_atom": 30, "magnetic_order": "none"}, "notes_on_the_results": {"notes": ["The plasma frequency is 2.22 eV along b, 2.21 at 23° from the normal to the ab plane and 1.83 at 10° from [10−1], with a root mean square of 2.10. On their own k-mesh, these sums have 0.66 states per eV and atom at the Fermi level.", "The resistivity times λ is 21.0 × 10⁻¹⁶ Ω m² along b, 23.8 at 16° from the normal to the ab plane and 34.0 at 16° from a, with a harmonic mean of 25.2."]}, "run_times": {"this_property": ["r²SCAN single point with band energies, 5 runs (8 atoms, 336 k-points): from 18 s (bands at 161 k-points) to 37 s (bands at 1,174 k-points) on 16 vCPUs (AMD EPYC), summing to 2.2 min.", "BoltzTraP2, band interpolation and Boltzmann transport, 3 runs (8 atoms): from 5 s (6 bands, 161 irreducible k-points) to 10 s (7 bands, 1,174 irreducible k-points) on 4 vCPUs (AMD EPYC), summing to 20 s.", "Together these used 37 vCPU-minutes."]}}